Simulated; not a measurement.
{"formula": "Pt9Ga2Sb", "space_group": "P4/mmm", "property": "orbital make-up of the electronic states", "method": {"name": "r²SCAN, with Löwdin's projections of the states", "program": "our DFT code", "known_error": "In our tests on 61 crystals, our DFT code and VASP agreed within 0.05 eV on a centre and 1 point on a share nine times in ten, but another choice of orbitals often changes a share by 10 to 60% of itself, and typically moves a centre by 0.1 eV, or by 0.3 for an early metal's d and 0.7 for a metal's p."}, "notes": ["Our DFT code projects the states on free atoms' orbitals, made orthogonal by Löwdin's method, and our own script averages over energy, so counts and shares are approximate.", "A shell's centre is the mean energy of the middle 80% of its filled states, over all its element's atoms, and its marks are the means around their 10% and 90% points. Its count includes its share of the bonds, so a formally empty shell has one too.", "Energies are from the Fermi level, and states are counted down to −12 eV, or −17 for Ga 4s, Ga 4p, Sb 5s and Sb 5p. A shell may have gaps between its marks, so its centre is a mean and needn't be a level. Weight in a distant band can pull a mark far out, and the centre too.", "Densities of states are of both spins, and are converged to about 5%, except beside narrow peaks and in dips. Those at the Fermi level are averaged over about 0.1 eV, so beside a steep edge they take in its tail.", "The rest of the states lies in shells that aren't named, such as most elements' outer s, or in no orbital, as between the atoms. Most metals' empty p shells aren't projected on, so their neighbours' counts and shares take in part of that weight.", "These states are calculated without spin–orbit coupling, which would split Pt 5d and Sb 5p."], "values": {"filled_shells": {"Pt 5d": {"electrons_per_atom": 9.0, "centre_eV": -3.57, "lower_mark_eV": -6.2, "upper_mark_eV": -1.2}, "Ga 4s": {"electrons_per_atom": 1.3, "centre_eV": -7.04, "lower_mark_eV": -9.8, "upper_mark_eV": -1.0}, "Ga 4p": {"electrons_per_atom": 2.1, "centre_eV": -5.14, "lower_mark_eV": -8.0, "upper_mark_eV": -2.1}, "Sb 5s": {"electrons_per_atom": 1.7, "centre_eV": -10.36, "lower_mark_eV": -12.7, "upper_mark_eV": -1.7}, "Sb 5p": {"electrons_per_atom": 3.0, "centre_eV": -6.15, "lower_mark_eV": -8.2, "upper_mark_eV": -2.6}}, "states_at_the_fermi_level_per_eV_per_atom": 0.44, "mean_states_per_eV_per_atom_in_ranges_from_the_fermi_level": {"−1.5 to 0 eV": 0.69, "−0.3 to 0 eV": 0.47, "0 to 0.3 eV": 0.38, "0 to 1.5 eV": 0.43}, "shares_at_the_fermi_level_percent": {"Pt 5d": 97, "Sb 5p": 1, "Ga 4p": 1, "the rest": 1}, "states_at_the_fermi_level_per_eV_per_atom_of_its_element": {"Pt 5d": 0.57, "Ga 4s": 0.001, "Ga 4p": 0.023, "Sb 5s": 0.002, "Sb 5p": 0.071}}, "structure": {"cell": {"a": 3.957, "c": 11.861}, "sites": [["Pt", "1a", 0, 0, 0], ["Pt", "2e", 0, 0.5, 0.5], ["Pt", "2g", 0, 0, 0.3367], ["Pt", "4i", 0, 0.5, 0.175], ["Ga", "2h", 0.5, 0.5, 0.3425], ["Sb", "1c", 0.5, 0.5, 0]], "relaxed_in": "r²SCAN", "starting_structure": "a calculated one from the Alexandria database"}, "ground_state": {"method": "r²SCAN", "program": "our DFT code", "energy_above_hull_meV_per_atom": 28, "magnetic_order": "none"}, "notes_on_the_results": {"notes": ["Within 1.5 eV of the Fermi level the density of states, per eV and atom and averaged over about 0.1 eV, is highest (1.23) at the lower end of that range. Within 1.5 eV of the Fermi level it is lowest (0.21) at +0.40 eV."]}, "run_times": {"this_property": ["Our DFT code, r²SCAN single point with density of states (12 atoms, 243 k-points, 1,734-point k-mesh for the density of states): 24 s on 16 vCPUs (AMD EPYC)."]}}